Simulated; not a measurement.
{"formula": "C12H14CdI2N2", "space_group": "C2/c", "property": "band gap", "method": {"name": "HSE06, without phonons or spin–orbit coupling, but for the values that name the coupling", "program": "dft", "known_error": "In our tests on crystals of molecules or rare-gas atoms, HSE06's gap was 2 to 4.6 eV narrower than our G₀W₀'s and 3.8 narrower than one measured band gap, though 0.3 above one edge of absorption."}, "notes": ["HSE06's band edges were sought on its k-mesh, at points where the ground state's bands lie at or near their edges, and where its own levels pointed to a narrower gap. So a place that symmetry doesn't fix is usually taken from those bands, and is only rough.", "The change that spin–orbit coupling makes to the gap is from HSE06 made self-consistent with it.", "Coordinates of k are in the reciprocal axes of the conventional cell."], "structure": {"cell": {"a": 25.111, "b": 4.888, "c": 13.505, "beta": 115.91}, "sites": [["N", "8f", 0.0704, 0.2254, 0.2086], ["H", "8f", 0.0518, 0.2555, 0.1254], ["H", "8f", 0.0789, 0.4127, 0.2454], ["H", "8f", 0.0892, 0.1829, 0.5981], ["H", "8f", 0.1662, 0.2742, 0.3987], ["H", "8f", 0.1783, 0.4755, 0.6631], ["H", "8f", 0.2375, 0.1077, 0.1548], ["H", "8f", 0.2438, 0.4846, 0.0369], ["Cd", "4e", 0, 1.03, 0.25], ["C", "8f", 0.1229, 0.0635, 0.2447], ["C", "8f", 0.1258, 0.1479, 0.6783], ["C", "8f", 0.1695, 0.1103, 0.3476], ["C", "8f", 0.1762, 0.3109, 0.7149], ["C", "8f", 0.2197, 0.0529, 0.8831], ["C", "8f", 0.2233, 0.2642, 0.8173], ["I", "8f", 0.0604, 0.3338, 0.9249]], "relaxed_in": "r²SCAN+rVV10", "starting_structure": "a measured one from the Crystallography Open Database"}, "values": {"band_gap_eV": 4.33, "gap_type": "indirect", "valence_top_at": "near k = (0, 0.48, 0)", "conduction_bottom_at": "zone-boundary point k = (1, 0, 0)", "least_direct_gap_eV": 4.66, "least_direct_gap_at": "zone-boundary point k = (1, 0, 0)", "band_gap_with_spin_orbit_eV": 4.31, "least_direct_gap_with_spin_orbit_eV": 4.4}, "ground_state": {"method": "r²SCAN+rVV10", "program": "dft", "energy_above_hull_meV_per_atom": 132, "band_gap_eV": 3.62, "band_gap_with_spin_orbit_eV": 3.62, "magnetic_order": "none"}, "run_times": {"this_property": ["HSE06 single point with band energies, 2 runs (62 atoms, 10 k-points): 37 s (bands at 5 k-points) and 47 s (bands at 2 k-points) on 32 vCPUs (Intel Xeon).", "HSE06+SOC single point with band energies (62 atoms, 10 k-points, bands at 2 k-points): 5.5 min on 32 vCPUs (Intel Xeon).", "Together these used 3.7 vCPU-hours."]}}